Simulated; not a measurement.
{"title": "Diffusion of N through TaSi₂, as an interstitial", "series": ["Light impurities in TaSi₂, between the sites", "N in silicides, between the sites"], "method": "Plane-wave PAW DFT in VASP 6.6.1, in a neutral periodic cell of the ideal crystal, of fixed size, with no spin–orbit coupling. The supercells have no spin, though PBEsol tested the guest's main structures for a moment. The learned potentials PET-OMat-S 1.0 and PET-MAD-S 1.6 proposed structures and shaped the optimiser's steps, and give none of the values. r²SCAN relaxed them with quicker settings: a coarse 2×2×2 k-mesh, a smearing of 0.2 eV, a cutoff of 400 eV, and softer PAW datasets, some with fewer semicore shells. Those also gave the guest's force constants, by central differences with the host held still. Its final energies are single points at 500 eV, with the recommended or harder datasets, on a 5×4×4 mesh in the coarse mesh's density (Harris's energy), extrapolated from a smearing of 0.1 eV to none. For those each structure was given any symmetry that it had within 0.1 Å, and stretched to those datasets' lattice, which was relaxed at 800 eV. r²SCAN+rVV10, PBEsol and RPBE gave single points at those structures on the coarse mesh, stretched to each one's own lattice (for r²SCAN+rVV10 only to first order, by the pressure), and take r²SCAN's correction for the mesh and its force constants. Each relaxed its own gases and elements.", "search": "Between them the potentials found 17 forms and tried 129 paths. r²SCAN's runs on those that could matter numbered 46 for single points, 5 for relaxations and 7 for searches for saddles. Each new saddle that converged was followed down to its ends. Twenty random cases were searched again, harder and from another seed but with the same potentials. They gave no path that was over 0.02 eV (1%) lower. The guest may push out a host atom that stays near, but the crystal has no other defect. In a real film, grain boundaries are often much faster than the lattice.", "definitions": "A migration barrier is the highest saddle of the lowest path found on which the guest can travel without end in those directions, over its lowest form. Directions are on the conventional cell's three axes. The diffusivity is a lone interstitial's, from harmonic transition-state theory for each hop found, summed over the crystal's network of them. It counts only the guest's own vibrations, and leaves out the host's, tunnelling, recrossing, expansion, melting and changes of phase. The theory fails where a barrier is under a few kT, and an error of 0.1 eV is 0.75 decades at 400 °C. The activation energy and D₀ are those of the tangent to ln D against 1/kT. The permeability is the interstitials' steady flux times a film's thickness, with 1 bar of each named gas on one side and no guest on the other. It assumes a dilute solution, surfaces in equilibrium with the gases, and that no compound of the guest forms, so under a reactive gas it's only a coefficient, to be scaled down to the guest's real activity. A relaxation volume is the defect's swelling of the crystal at a fixed shape: the rise in the cell's pressure times its volume, over the bulk modulus for an even scaling of the perfect crystal. A free crystal's can differ much where the crystal is anisotropic or its atoms shift under pressure, and a small one even in sign. The strain energy is roughly what the even swelling would release, and hasn't been taken off.", "known_errors": "The main method was set against measurements of B, C, N or O in compounds: 1 of its activation energies was off by 8% (0.17 eV too high). That had too few cases for a verdict. Any other quantity here is unchecked. In tests, a still finer mesh moved barriers by up to 0.04 eV (3%) in eight cases, harder datasets at 600 eV by up to 0.01 eV (1%) in six, and a self-consistent density by as much in five. The fine mesh's own correction can be 0.2 eV (about 10%), so the path that the coarse one chose may not be quite the lowest. The cell's size wasn't tested. Relaxation volumes come from the coarse mesh, and were up to 12% off for five interstitials, and probably about 20% for copper's vacancy, though one doubtful test gave 50%. A hop that seemed to lie well under the highest had only one single point, which can miss its top.", "host": {"name": "TaSi₂", "structure": "CrSi₂ type", "space_group": "P6_222 (180)", "r²SCAN lattice constants, Å": [4.782, 4.781, 6.559], "r²SCAN bulk modulus, under a uniform stretch with no relaxation, GPa": 198, "supercell": "162 sites, about 13 Å or more from their images", "formation energy, eV per atom": {"r²SCAN": -0.45, "r²SCAN+rVV10": -0.48, "PBEsol": -0.58, "RPBE": -0.45}, "r²SCAN mean Bader charges, e": {"Ta": 0.93, "Si": -0.47}}, "traps": "In r²SCAN, the Si vacancy binds this guest by 1.18 eV. In r²SCAN, the Ta vacancy binds this guest by 0.98 eV. Such traps lower the effective diffusivity, but not the steady permeation by interstitials.", "values": {"migration barrier within the (0 0 1) plane, eV": {"static": {"r²SCAN": 0.96, "r²SCAN+rVV10": 0.95, "PBEsol": 0.75, "RPBE": 0.71}, "with zero-point energies": {"r²SCAN": 0.92, "r²SCAN+rVV10": 0.92, "PBEsol": 0.72, "RPBE": 0.68}}, "migration barrier in all three dimensions, eV": {"static": {"r²SCAN": 1.18, "r²SCAN+rVV10": 1.18, "PBEsol": 1.06, "RPBE": 1.0}, "with zero-point energies": {"r²SCAN": 1.15, "r²SCAN+rVV10": 1.14, "PBEsol": 1.02, "RPBE": 0.96}}, "agreement": "r²SCAN, r²SCAN+rVV10, PBEsol and RPBE put the lowest static barrier from 0.71 to 0.96 eV, a spread of 26% of r²SCAN's value.", "diffusivity in the fastest direction": {"direction, in r²SCAN at 400 °C": "within the (0 0 1) plane", "log₁₀ D, with D in m²/s": {"100 °C": {"r²SCAN": -19.5, "r²SCAN+rVV10": -19.4, "PBEsol": -16.8, "RPBE": -16.2}, "400 °C": {"r²SCAN": -13.6, "r²SCAN+rVV10": -13.6, "PBEsol": -12.2, "RPBE": -11.9}, "800 °C": {"r²SCAN": -10.9, "r²SCAN+rVV10": -10.9, "PBEsol": -10.0, "RPBE": -9.9}}, "activation energy at 400 °C, eV": {"r²SCAN": 0.98, "r²SCAN+rVV10": 0.97, "PBEsol": 0.77, "RPBE": 0.73}, "log₁₀ D₀ at 400 °C, with D₀ in m²/s": {"r²SCAN": -6.3, "r²SCAN+rVV10": -6.3, "PBEsol": -6.5, "RPBE": -6.4}}, "diffusivity in the slowest direction": {"direction, in r²SCAN at 400 °C": "along [0 0 1]", "log₁₀ D, with D in m²/s": {"100 °C": {"r²SCAN": -21.7, "r²SCAN+rVV10": -21.6, "PBEsol": -20.0, "RPBE": -19.1}, "400 °C": {"r²SCAN": -14.6, "r²SCAN+rVV10": -14.6, "PBEsol": -13.7, "RPBE": -13.2}, "800 °C": {"r²SCAN": -11.4, "r²SCAN+rVV10": -11.4, "PBEsol": -10.8, "RPBE": -10.5}}, "activation energy at 400 °C, eV": {"r²SCAN": 1.17, "r²SCAN+rVV10": 1.17, "PBEsol": 1.05, "RPBE": 0.98}, "log₁₀ D₀ at 400 °C, with D₀ in m²/s": {"r²SCAN": -5.9, "r²SCAN+rVV10": -5.9, "PBEsol": -5.9, "RPBE": -5.9}}, "log₁₀ of the permeability in the fastest direction, in atoms m⁻¹ s⁻¹": {"under N₂": {"100 °C": {"r²SCAN": -19.5, "r²SCAN+rVV10": -18.2, "PBEsol": -15.0, "RPBE": -21.5}, "400 °C": {"r²SCAN": -2.9, "r²SCAN+rVV10": -2.2, "PBEsol": -0.6, "RPBE": -4.1}, "800 °C": {"r²SCAN": 4.8, "r²SCAN+rVV10": 5.3, "PBEsol": 6.3, "RPBE": 4.1}}, "under NH₃ and H₂": {"100 °C": {"r²SCAN": -22.7, "r²SCAN+rVV10": -21.5, "PBEsol": -21.6, "RPBE": -22.5}, "400 °C": {"r²SCAN": -2.2, "r²SCAN+rVV10": -1.5, "PBEsol": -1.6, "RPBE": -2.1}, "800 °C": {"r²SCAN": 7.6, "r²SCAN+rVV10": 8.0, "PBEsol": 7.9, "RPBE": 7.6}}}}, "the lowest form, in r²SCAN": {"form": "The guest lies 1.47 Å from the nearest site, which is one of Si.", "guest's nearest atoms' distances, Å": {"Si": [1.72, 1.72], "Ta": [2.03]}, "guest's Bader charge, e": -2.17, "guest's Bader volume, Å³": 10.9, "quanta of the guest's vibrations, meV": [44, 90, 100], "relaxation volume, Å³": 10.2, "strain energy of the fixed cell, eV": 0.03, "atoms around the guest (x y z from it, Å)": "Si -0.20 -1.60 0.60; Si 0.20 1.60 0.60; Ta 0.00 0.00 -2.03; Ta -2.33 -0.01 0.41; Ta 2.33 0.01 0.41; Si -1.24 -0.75 2.66; Si 1.24 0.75 2.66; Si 0.08 2.72 -1.81; Si -0.08 -2.72 -1.81; Si -2.32 -1.43 -1.82; Si 2.32 1.43 -1.82; Si 2.45 -1.42 -1.81; Si -2.45 1.42 -1.81"}, "the highest saddle for travel within the (0 0 1) plane, in r²SCAN": {"on a hop in which": "the guest moves 1.67 Å", "form": "The guest lies 1.41 Å from the nearest site, which is one of Si.", "guest's nearest atoms' distances, Å": {"Si": [1.71], "Ta": [2.0, 2.0]}, "guest's Bader charge, e": -1.84, "guest's Bader volume, Å³": 10.3, "quanta of the guest's vibrations across the path, meV": [84, 87], "relaxation volume, Å³": 11.6, "strain energy of the fixed cell, eV": 0.04, "atoms around the guest (x y z from it, Å)": "Si 1.07 0.98 0.91; Ta -1.70 -0.67 0.81; Ta 0.96 -0.71 -1.60; Si 0.79 -2.09 0.70; Si -1.67 0.83 -1.45; Si 0.96 2.17 -1.51; Si -1.65 2.13 0.81; Si -1.50 -2.09 -1.47; Si -0.37 -1.35 2.93; Ta -0.38 1.49 3.00; Ta 3.25 -0.62 0.74"}, "the highest saddle for travel in all three dimensions, in r²SCAN": {"on a hop in which": "the guest moves 1.85 Å", "form": "The guest lies 1.32 Å from the nearest site, which is one of Si.", "guest's nearest atoms' distances, Å": {"Si": [1.74, 1.89, 1.92], "Ta": [2.01]}, "guest's Bader charge, e": -2.18, "guest's Bader volume, Å³": 11.2, "quanta of the guest's vibrations across the path, meV": [62, 93], "relaxation volume, Å³": 10.6, "strain energy of the fixed cell, eV": 0.03, "atoms around the guest (x y z from it, Å)": "Si -1.08 1.25 -0.54; Si -0.87 -1.65 -0.26; Si 0.50 0.37 1.81; Ta 1.94 -0.30 -0.42; Ta -0.73 -0.31 -2.62; Si -1.98 -1.09 1.85; Si 1.70 2.46 -0.41; Ta 0.50 -2.47 1.85; Ta -1.97 1.77 1.84; Si 1.62 1.10 -2.58; Ta -3.20 -0.34 -0.39; Si 0.47 2.98 1.77"}, "path": {"about": "These hops can be repeated without end, with any steps between forms that differ by under 0.35 Å, which are taken to have no barrier and aren't listed. Energies here are r²SCAN's with the quicker settings, which can be 0.1 eV or more off, over form A, which is the lowest. A form with no energy wasn't fully relaxed in DFT, and its shape may be a learned potential's.", "forms": {"A": {"energy, eV": 0.0, "form": "The guest lies 1.47 Å from the nearest site, which is one of Si.", "guest's nearest atoms' distances, Å": {"Si": [1.72, 1.72], "Ta": [2.03]}}, "B": {"energy, eV": 0.44, "form": "The guest lies 1.74 Å from the nearest site, which is one of Si.", "guest's nearest atoms' distances, Å": {"Si": [1.77, 1.77], "Ta": [2.05, 2.05]}}}, "hops": [{"from": "A", "to": "B", "in which": "the guest moves 1.67 Å", "top, eV": 0.98}, {"from": "B", "to": "A", "in which": "the guest moves 1.67 Å", "top, eV": 0.98}]}, "run_times": ["a perfect crystal, relaxed in r²SCAN in VASP, 4 runs (1 to 9 atoms): 60 to 698 s each on 32 vCPUs (AMD EPYC, Intel Xeon).", "a perfect crystal, relaxed in PBEsol in VASP, 3 runs (1 to 9 atoms): 35 to 310 s each on 32 vCPUs (AMD EPYC, Intel Xeon).", "a perfect crystal, relaxed in RPBE in VASP, 3 runs (1 to 9 atoms): 33 to 345 s each on 32 vCPUs (AMD EPYC, Intel Xeon).", "a perfect crystal, relaxed in r²SCAN+rVV10 in VASP, 3 runs (1 to 9 atoms): 73 to 308 s each on 32 vCPUs (AMD EPYC, Intel Xeon).", "a reference gas, relaxed in r²SCAN in VASP, with its vibrations, 3 runs (2 to 4 atoms): 197 to 542 s each on 16 vCPUs (AMD EPYC).", "a reference gas, relaxed in PBEsol in VASP, with its vibrations, 3 runs (2 to 4 atoms): 131 to 211 s each on 16 vCPUs (AMD EPYC).", "a reference gas, relaxed in RPBE in VASP, with its vibrations, 3 runs (2 to 4 atoms): 90 to 210 s each on 16 vCPUs (AMD EPYC).", "a reference gas, relaxed in r²SCAN+rVV10 in VASP, with its vibrations, 3 runs (2 to 4 atoms): 550 to 1,448 s each on 16 vCPUs (AMD EPYC).", "single points in r²SCAN and r²SCAN+rVV10 in VASP, with Bader charges by critic2, and r²SCAN's levels on the fine mesh, 6 runs (162 to 163 atoms): 3,279 to 10,522 s each on 32 vCPUs (AMD EPYC, Intel Xeon).", "a PBEsol single point in VASP, on the coarse mesh, 6 runs (162 to 163 atoms): 970 to 1,507 s each on 16 vCPUs (AMD EPYC, Intel Xeon).", "a RPBE single point in VASP, on the coarse mesh, 6 runs (162 to 163 atoms): 1,158 to 1,538 s each on 16 vCPUs (AMD EPYC, Intel Xeon).", "a search for forms and paths with the learned potential PET-OMat-S 1.0, which only proposes structures (163 atoms): 1,979 s on 8 vCPUs (AMD EPYC).", "a search for forms and paths with the learned potential PET-MAD-S 1.6, which only proposes structures (163 atoms): 3,117 s on 8 vCPUs (Intel Xeon).", "the choice of the next runs, with any further paths from the learned potential PET-OMat-S 1.0, 17 runs: 2 to 384 s each on 4 vCPUs (AMD EPYC, Intel Xeon).", "a r²SCAN single point in VASP, to screen a proposed structure, 46 runs (163 atoms): 803 to 3,482 s each on 16 vCPUs (AMD EPYC, Intel Xeon).", "a r²SCAN relaxation in VASP, with the guest's force constants, 5 runs (163 atoms): 3,503 to 7,837 s each on 32 vCPUs (AMD EPYC, Intel Xeon).", "a r²SCAN search for a saddle in VASP, with the guest's force constants and a descent to its ends, 6 runs (163 atoms): 5,134 to 17,407 s each on 32 vCPUs (AMD EPYC, Intel Xeon).", "a r²SCAN search for a saddle in VASP, from an elastic band, with the guest's force constants and a descent to its ends (163 atoms): 24,540 s on 32 vCPUs (AMD EPYC).", "PBEsol single points in VASP, with and without spin, 2 runs (163 atoms): 2,640 to 3,145 s each on 16 vCPUs (Intel Xeon)."]}